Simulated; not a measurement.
{"formula": "Y4PtAu3", "space_group": "Pmm2", "property": "Bader charges", "method": {"name": "r²SCAN, with Bader's analysis of the density", "program": "our DFT code", "known_error": "In our tests on over 100 crystals, our DFT code's and VASP's mean charges of an element differed by 0.01 e in the median, and by about 0.3 e at most, in perchlorates, where our DFT code's match a calculation with all the electrons."}, "notes": ["A Bader charge is not an oxidation state: in a salt it's usually smaller, and in an alloy it also counts how the atoms share the space.", "Our own script averages the atoms' charges, and gives any maximum of the density on a bond between two like atoms of a non-metal or metalloid to those atoms.", "Electrons between the atoms, as in an electride, count as an atom's unless the density has a maximum there.", "The values leave out spin–orbit coupling."], "structure": {"cell": {"a": 3.757, "b": 4.612, "c": 10.795}, "sites": [["Y", "1a", 0, 0, 0], ["Y", "1b", 0, 0.5, 0.2855], ["Y", "1c", 0.5, 0, 0.5159], ["Y", "1d", 0.5, 0.5, 0.7824], ["Pt", "1a", 0, 0, 0.7331], ["Au", "1b", 0, 0.5, 0.5594], ["Au", "1c", 0.5, 0, 0.2342], ["Au", "1d", 0.5, 0.5, 0.0586]], "relaxed_in": "r²SCAN", "starting_structure": "a calculated one from the Alexandria database"}, "values": {"mean_charges_e": {"Y": 1.74, "Pt": -1.9, "Au": -1.69}, "mean_basin_volumes_Å3": {"Y": 15.8, "Pt": 30.9, "Au": 31.0}}, "ground_state": {"method": "r²SCAN", "program": "our DFT code", "energy_above_hull_meV_per_atom": 1, "magnetic_order": "none"}, "run_times": {"this_property": ["Our DFT code, r²SCAN single point with Bader charges (8 atoms, 480 k-points): 44 s on 4 vCPUs (AMD EPYC)."]}}